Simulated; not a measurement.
{"formula": "UO2(SeO3)", "space_group": "P2_1/m", "property": "Bader charges", "method": {"name": "r²SCAN+rVV10, with Bader's analysis of the density", "program": "our DFT code", "known_error": "In our tests on over 100 crystals, our DFT code's and VASP's mean charges of an element differed by 0.01 e in the median, and by about 0.3 e at most, in perchlorates, where our DFT code's match a calculation with all the electrons."}, "notes": ["Sites are numbered by element in the order of the structure's list, and are given only where an element's atoms differ by 0.05 e or more.", "A Bader charge is not an oxidation state: in a salt it's usually smaller, and in an alloy it also counts how the atoms share the space.", "Our own script averages the atoms' charges, and gives any maximum of the density on a bond between two like atoms of a non-metal or metalloid to those atoms.", "The values leave out spin–orbit coupling.", "The remaining notes are on the crystal's structure and ground state.", "Where empty 5f levels set the gap, that in r²SCAN+rVV10 can be far narrower than a hybrid functional's, and we haven't tested it against measurement.", "With spin–orbit coupling a gap in r²SCAN+rVV10 is usually too narrow, so it needn't be nearer the real one than the gap without."], "values": {"mean_charges_e": {"U": 3.09, "Se": 2.16, "O": -1.05}, "charges_of_unlike_sites_e": {"O1": -1.14, "O2": -0.91, "O3": -1.15}, "mean_basin_volumes_Å3": {"U": 14.5, "Se": 15.6, "O": 14.7}}, "structure": {"cell": {"a": 4.231, "b": 9.284, "c": 5.282, "beta": 93.17}, "sites": [["U", "2a", 0, 0, 0], ["Se", "2e", 0.3944, 0.25, 0.6739], ["O", "2e", 0.0191, 0.25, 0.782], ["O", "4f", 0.0159, 0.0961, 0.29], ["O", "4f", 0.4991, 0.6041, 0.1406]], "relaxed_in": "r²SCAN+rVV10", "starting_structure": "a measured one from the Crystallography Open Database"}, "ground_state": {"method": "r²SCAN+rVV10", "program": "our DFT code", "energy_above_hull_meV_per_atom": 0, "magnetic_order": "none"}, "run_times": {"this_property": ["Our DFT code, r²SCAN+rVV10 single point with Bader charges (14 atoms, 180 k-points): 22 s on 16 vCPUs (AMD EPYC)."]}}